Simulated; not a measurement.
{"formula": "Rh3Pt5", "space_group": "I-4m2", "property": "magnetic moments under pressure", "method": {"name": "r²SCAN, from cells of slightly less and more volume with the shape and atoms relaxed, at 0 K", "program": "dft", "known_error": "In our tests of r²SCAN on three strongly magnetic metals, the net moment's fall with pressure was within 12% of the measured one in two of them, but three times too small in YFe₂, and in 29 crystals whose d ln m/d ln V was 1 or more, another meta-GGA found no magnetic order in half, and typically differed by a factor of two in the rest."}, "notes": ["The values leave out spin–orbit coupling."], "caution": "The crystal's structure or ground state is in some doubt; see the notes after the results.", "structure": {"cell": {"a": 3.89, "c": 15.615}, "sites": [["Rh", "2a", 0, 0, 0], ["Rh", "4f", 0, 0.5, 0.122], ["Pt", "2b", 0, 0, 0.5], ["Pt", "4e", 0, 0, 0.2507], ["Pt", "4f", 0, 0.5, 0.6236]], "relaxed_in": "r²SCAN", "starting_structure": "a calculated one from the Alexandria database"}, "values": {"log_moment_slope_with_log_volume": 11.1, "hydrostatic_bulk_modulus_GPa": 240}, "ground_state": {"method": "r²SCAN", "program": "dft", "energy_above_hull_meV_per_atom": 6, "magnetic_order": "ferromagnetic", "kind_of_order_is_decided_in_this_method": false}, "notes_on_the_results": {"notes": ["With 2% less and more volume (steps of 0.02 in ln V), and the shape and atoms relaxed, in the same magnetic order, the pressure changes by +5.09 and −4.49 GPa, which is a bulk modulus of 240 GPa. Each 1% of volume changes a by 0.33% and c by 0.34%.", "The integral of the spin density's size, which is 0.52 μB per atom, changes by −23.59% when squeezed and by +20.68% when stretched, so d ln m/d ln V is 11.07. The net moment changes by −0.898 and +0.786 μB per formula unit.", "The remaining notes are on the crystal's structure and ground state.", "The magnetic order is undecided, since the lowest states are too close to rank with confidence. DFT often gives a metal weak moments that the real one lacks, so this one's may not be real.", "The ground state leaves out spin–orbit coupling, which is strong on Rh, and can change or remove the moments, and with them the order and any gap."]}, "run_times": {"this_property": ["r²SCAN relaxation in a fixed cell, 7 runs (8 atoms, 800 k-points, spin-polarised): from 23 s (2 steps) to 39 s (4 steps) on 16 vCPUs, summing to 3.7 min."]}}